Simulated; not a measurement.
{"property": "capture of carriers at a defect's level", "host": "fluorite CaF₂", "formula": "CaF2", "space_group": "Fm-3m", "defect": "O on a site of F", "symbol": "O_F", "level": "(+1/0)", "series": ["Capture at the levels of O_F in fluorite CaF₂", "Capture at the (+1/0) level of O_F in fluorite CaF₂, alone and with a neighbouring defect", "Capture at the (+1/0) level of defects on a site of F in fluorite CaF₂", "Capture at the (+1/0) level of O on an anion's site, in several hosts"], "method": "Every value is calculated by DFT, and not measured, in our plane-wave PAW DFT code. Each is under its method's name: the screened hybrid HSE06; DD-r²SCAN, which is r²SCAN with a share of 1/ε∞ = 0.456 of unscreened exact exchange; the middle-range hybrid HISS; or plain r²SCAN, whose gap is too narrow. The cell has 120 sites, on r²SCAN's lattice, with one mean-value k-point and smooth cutoffs centred on 510 eV (HSE06 and HISS) and 570 eV (DD-r²SCAN and r²SCAN). Each charge's start came from a search of many sites, shapes and spins in r²SCAN and HSE06, on an earlier build. HSE06 relaxed those starts. To find two states that a downhill path joins, one charge's structure is then given the other charge and relaxed. Each method relaxed both states at those spins, and followed each along the line through the minima, with closed shells kept unpolarised. Lower electronic states were searched for at both minima's structures, and not at the other points. The points take a looser SCF tolerance than the default, which moved a test's energy by under 0.2 meV. Where the carrier leaves its orbital on the defect, the difference of the two curves is extended as a straight line. Levels have Kumagai and Oba's correction (Phys. Rev. B 89, 195205), and count from that method's own band edges. The ions beyond the cell are added, as a second vibration that a point charge displaces, to the relaxation energies, Huang–Rhys factors, light, barriers and cross-sections. Cross-sections follow Alkauskas, Yan and Van de Walle (Phys. Rev. B 90, 075202), on each method's anharmonic curves. All take HSE06's electron–phonon coupling with the bands within 26 meV of the edge, uncorrected for the cell's charge, and a point charge's Sommerfeld factor at HSE06's harmonic mean mass. That analysis is by our own code. There is no spin–orbit coupling, dispersion term, vibrational entropy or narrowing of the gap by vibrations.", "lab_check": {"result": "This kind missed most of the marks that were set before it was compared with measurements. Only its levels passed. The figures are HSE06's, mostly for Si, Ge and GaN, and no gate oxide or silicon nitride was checked.", "levels": "Passed in HSE06 and DD-r²SCAN, and missed in the other two. 55 of 57 were found, and missed by 0.13 eV on average (10% of the gap), and by up to 0.67. DD-r²SCAN's missed by 0.13, HISS's by 0.18 and r²SCAN's by 0.28. Differences within a host missed by 0.14 eV, which is 90% of their mean size, though those over 0.2 eV had the right sign in 93% of pairs. The only three in oxides (Ga₂O₃ and ZnO) were all about 0.4 eV too shallow (34 to 71% of their depth). HSE06's gaps of GaN and AlN are 8% too narrow, and the other hybrids' 5 to 16% too wide. Oxides' gaps may be further off.", "relaxation_energies": "Missed. 20 were too large by 0.17 eV on average (53% of the measured mean), as an offset and not a factor, and the other hybrids' were larger still. In GaN about 0.07 eV of that comes from how the measured ones are defined. Changes within a host were good to 28%, and those over 0.1 eV had the right sign in 96% of pairs. Ten phonon energies were 37% too low, largely as they leave out the ions beyond the cell.", "light": "Missed. All 16 energies were too low, by 0.45 eV on average (17%; DD-r²SCAN's missed by 12% and HISS's by 11%) and by up to 1.3 in ZnO, though changes over 0.2 eV within a host all had the right sign. Ten widths in GaN were within 11% on average, but their order was unreliable.", "cross_sections": "Missed badly. 30 of 44 got a value. The 16 that release under three times their relaxation energy were off by a median factor of 10, and by up to 10⁵. The other 14 were off by a median factor of about 6,000, and by up to 10¹⁰ or more, nearly all too low, as were all 7 at attractive centres.", "barriers": "Missed. The cross-sections' own had a value for only 11, which missed by 0.02 eV on average, or as much as their size. Of the 16 classical barriers on the curves, 8 were under 0.1 eV, and the rest were 0.12 to 2.3 eV. So a high barrier or a small cross-section here doesn't show that the real capture is slow."}, "known_error": "A random sample, of 69 levels of 25 defects, was repeated in HSE06 in a cell about twice as large, at one k-point. In gaps over 2 eV the levels moved by 0.3% of the gap on average, the relaxation energies by 1.5% of their mean and the barriers by 5% of theirs. In narrower gaps those were 1.3%, 7% and 27%, the last mostly in a few cases. Cross-sections typically moved under twofold, but at worst by over 10⁵ (in Ge). By the later, fuller set of those repeats, about one in nine distances between the minima, and one in seven Huang–Rhys factors, moved by 10% or more. Searching 26 crossings in all coordinates changed their barriers by about 20% of their mean, and lowered 5 by over 0.1 eV. In a small cell, VASP's HSE06 repeated 172 sums of the two relaxation energies to 0.3% of their mean in the wider gaps, and to 0.5% in the narrower. In one more it ended in another electronic state, and was 55% higher. A barrier that rests on an extended curve is rough. Searching 61 defects again, with three times the random moves, found a lower state at 7 of their 183 stable charges (4%).", "definitions": "Q is the mass-weighted distance along the straight line from the higher charge's minimum (x = 0) to the lower's (x = 1). A charge's relaxation energy is its energy at the other's structure above its own minimum. Its phonon energy is from the cell's curvature along Q about that minimum, and its Huang–Rhys factor counts the phonons in its relaxation. A barrier on the curves is the least classical energy at which the two states meet, with the carrier at its band's edge. Tunnelling or a crossing off the line can make a real activation energy far lower, and a repulsive centre's field adds to it. Marcus's is (released − λ)²/4λ, for the mean relaxation energy λ, where the two are within twofold. A capture is inverted if it releases more than the final charge's relaxation energy. Light's energies are vertical ones, between the level and that band's edge. They're given where they lie in the gap and both charges keep the carrier on the defect, and don't show that it glows. A width is at half height, for a Gaussian. It takes one vibration along the line for all those in the cell, and so is narrower than they would give wherever soft and stiff ones both take part. A cross-section is for direct capture by many phonons alone, into one final structure, and is the coefficient over √(3kT/m), with the density-of-states mass. It leaves out capture through excited or hydrogen-like states, other vibrations, Auger capture and light, so a real one can be far larger. The carrier is taken to be in its band, though many oxides trap holes by themselves. A host's atom between the sites, with an empty site beside it, has sometimes just swung aside by about 1 Å, with its bonds whole. A small v is a vacancy.", "notes_with_values_in_HSE06_unless_they_name_another_method": ["Some of these results are doubtful; see the notes after them."], "band_gap_eV": {"HSE06": 9.44, "DD-r²SCAN": 12.76, "HISS": 10.6, "r²SCAN": 8.03}, "level_above_valence_band_eV": {"HSE06": 2.19, "DD-r²SCAN": 3.96, "HISS": 2.75, "r²SCAN": 0.96}, "distance_between_the_minima_u½Å": {"HSE06": 5.69, "DD-r²SCAN": 5.82, "HISS": 5.8, "r²SCAN": 5.6}, "longest_move_of_an_atom_Å": {"HSE06": 0.95, "DD-r²SCAN": 1.01, "HISS": 0.99, "r²SCAN": 0.95}, "part_of_each_relaxation_energy_from_ions_beyond_the_cell_eV": 0.56, "states": [{"charge": 1, "net_spin_μB": 0, "structure_in_HSE06": "One F lies between the sites, with 1 O at 1.47 Å, 2 Ca at 2.27 Å and 4 F at 2.79 to 2.80 Å. One O lies on a 4-fold site of F, with 1 F at 1.47 Å and 4 Ca at 2.48 to 2.51 Å. A 4-fold site of F is empty, 1.07 Å from the F and 2.54 Å from the O. Those two atoms are 1.47 Å apart.", "relaxation_energy_eV": {"HSE06": 3.32, "DD-r²SCAN": 3.98, "HISS": 3.74, "r²SCAN": 2.42}, "phonon_energy_meV": {"HSE06": 73, "DD-r²SCAN": 78, "HISS": 77, "r²SCAN": 65}, "Huang_Rhys_factor": {"HSE06": 47.0, "DD-r²SCAN": 53.0, "HISS": 51.0, "r²SCAN": 38.0}}, {"charge": 0, "net_spin_μB": 1, "structure_in_HSE06": "One O lies on a 4-fold site of F, with 4 Ca at 2.39 Å and 6 F at 2.61 to 2.78 Å.", "relaxation_energy_eV": {"HSE06": 5.66, "DD-r²SCAN": 6.47, "HISS": 6.23, "r²SCAN": 5.19}, "phonon_energy_meV": {"HSE06": 30, "DD-r²SCAN": 32, "HISS": 31, "r²SCAN": 30}, "Huang_Rhys_factor": {"HSE06": 180.0, "DD-r²SCAN": 200.0, "HISS": 190.0, "r²SCAN": 160.0}}], "electron_capture": {"reaction": "O_F(+1) + e⁻ → O_F(0)", "centre": "attractive", "energy_released_eV": {"HSE06": 7.26, "DD-r²SCAN": 8.8, "HISS": 7.84, "r²SCAN": 7.07}, "barrier_rests_on_an_extended_curve_in": "HSE06, DD-r²SCAN, HISS and r²SCAN", "barrier_on_the_curves_eV": {"HSE06": "0.1 to 0.3, by where the extension begins", "DD-r²SCAN": "0.3 to 0.5, by where the extension begins", "HISS": "0.1 to 0.2, by where the extension begins", "r²SCAN": "0.2 to 0.4, by where the extension begins"}, "Marcus's_barrier_eV": {"HSE06": 0.43, "DD-r²SCAN": 0.61, "HISS": 0.41}, "emitted_light_eV": {"HSE06": 1.59, "DD-r²SCAN": 2.33, "HISS": 1.62, "r²SCAN": 1.88}, "its_width_at_0_K_eV": {"DD-r²SCAN": 1.47, "r²SCAN": 1.26}, "no_cross_section": "The curves give none."}, "hole_capture": {"reaction": "O_F(0) + h⁺ → O_F(+1)", "centre": "neutral", "energy_released_eV": {"HSE06": 2.19, "DD-r²SCAN": 3.96, "HISS": 2.75, "r²SCAN": 0.96}, "barrier_rests_on_an_extended_curve_in": "DD-r²SCAN and HISS", "barrier_on_the_curves_eV": {"DD-r²SCAN": 0.04}, "Marcus's_barrier_eV": {"HSE06": 0.3, "DD-r²SCAN": 0.08, "HISS": 0.25}, "absorbed_light_that_frees_the_carrier_eV": {"HSE06": 7.85, "DD-r²SCAN": 10.44, "HISS": 8.98, "r²SCAN": 6.15}, "no_cross_section": "No usable electron–phonon coupling was obtained."}, "agreement_between_methods": {"the_level_lies": {"in the gap's lower half": "HSE06, DD-r²SCAN, HISS and r²SCAN"}, "the_electron's_capture_is": {"inverted": "HSE06, DD-r²SCAN, HISS and r²SCAN"}, "the_hole's_capture_is": {"not inverted": "HSE06, DD-r²SCAN, HISS and r²SCAN"}, "range_of_λ_among_the_hybrids_as_percent_of_its_mean": 15}, "atoms_in_HSE06": {"orbital_that_takes_the_carrier": "By Löwdin's projections at x = 0.5 and one k-point, which can make like atoms differ, it has 70% on O1 (mostly p) and 21% on F1 (mostly p), and 0% on the half of the atoms that is furthest from the defect.", "bonds_and_near_distances_that_change_most_Å_from_+1_to_0": ["F1–O1 1.468 → 2.609", "F1–Ca4 3.222 → 2.400", "Ca3–F1 3.222 → 2.401", "F2–Ca8 2.525 → 2.376", "F2–Ca7 2.504 → 2.377", "Ca6–O1 2.507 → 2.385"], "columns": "atom | place at x = 0, in Å from the defect's middle | move to x = 1, in Å | moments at x = 0 and 1, in μB | Bader charges likewise", "nearest_atoms": ["O1 | 1.34 0.01 0.01 | 0.19 -0.01 -0.01 | 0.00 0.86 | -0.50 -0.83", "F1 | -0.13 0.00 0.00 | -0.95 0.00 0.00 | 0.00 0.03 | -0.37 -0.85", "Ca1 | 0.24 -1.58 -1.58 | -0.05 0.18 0.18 | 0.00 0.02 | 1.69 1.70", "Ca2 | 0.25 1.58 1.58 | -0.06 -0.18 -0.18 | 0.00 0.02 | 1.69 1.70", "F2 | -3.63 -0.01 -0.01 | -0.23 0.01 0.01 | 0.00 0.00 | -0.86 -0.86", "Ca3 | -2.62 -1.46 1.44 | 0.09 0.10 -0.09 | 0.00 0.00 | 1.70 1.71", "Ca4 | -2.62 1.44 -1.46 | 0.09 -0.09 0.10 | 0.00 0.00 | 1.70 1.71", "Ca5 | 2.86 -1.41 1.41 | 0.00 0.00 -0.01 | 0.00 0.02 | 1.71 1.70", "Ca6 | 2.86 1.41 -1.41 | 0.00 -0.01 0.00 | 0.00 0.02 | 1.71 1.70", "F3 | -1.22 2.57 0.04 | 0.03 0.15 -0.03 | 0.00 0.00 | -0.86 -0.85", "F4 | -1.22 0.04 2.57 | 0.03 -0.03 0.15 | 0.00 0.00 | -0.86 -0.85", "F5 | -1.22 -2.58 -0.05 | 0.03 -0.14 0.04 | 0.00 0.00 | -0.86 -0.85", "F6 | -1.22 -0.05 -2.58 | 0.03 0.04 -0.14 | 0.00 0.00 | -0.86 -0.86", "F7 | 4.03 0.00 0.00 | 0.11 -0.01 -0.01 | 0.00 0.03 | -0.85 -0.85", "Ca7 | -5.25 -1.37 -1.37 | -0.02 0.00 0.00 | 0.00 0.00 | 1.71 1.71", "Ca8 | -5.26 1.35 1.35 | 0.00 0.01 0.01 | 0.00 0.00 | 1.71 1.71"]}, "curves_in_HSE06": {"columns": "x | Q in u½Å | the cell's energy in eV above its own minimum, of O_F(+1) | of O_F(0). Brackets mark a point that the curve leaves out, as one charge's electrons are changing their state there or before it, and a dash one that wasn't obtained.", "points": ["-0.28 | -1.60 | 2.668 | –", "-0.22 | -1.28 | 1.454 | –", "-0.16 | -0.91 | 0.633 | –", "-0.11 | -0.63 | 0.266 | (7.140)", "0.00 | 0.00 | 0.000 | 5.100", "0.12 | 0.71 | 0.207 | 3.253", "0.25 | 1.42 | 0.648 | 2.074", "0.38 | 2.13 | 1.156 | 1.314", "0.50 | 2.84 | 1.651 | 0.802", "0.62 | 3.56 | 2.021 | 0.446", "0.75 | 4.27 | 2.306 | 0.201", "0.88 | 4.98 | 2.539 | 0.052", "1.00 | 5.69 | 2.758 | 0.000", "1.21 | 6.87 | 3.194 | 0.164", "1.39 | 7.91 | – | 0.633", "1.56 | 8.89 | – | 1.427", "1.74 | 9.88 | – | 2.498"]}, "host_crystal": {"primitive_cell_Å": ["2.7193 -2.7193 0.0000", "-2.7193 0.0000 -2.7193", "2.7193 2.7193 0.0000"], "supercell_matrix": [[-4, -3, -1], [-2, 2, 1], [-2, -3, -4]], "nearest_image_Å": 12.8, "means_over_directions_in_r²SCAN": {"optical_permittivity": 2.19, "static_permittivity": 7.24, "mean_longitudinal_optical_phonon_meV": 59}, "masses_of_one_band_and_valley_in_HSE06": {"electron": {"density_of_states": 0.55, "harmonic_mean": 0.55}, "hole": {"density_of_states": 3.4, "harmonic_mean": 1.9}}}, "notes_on_the_results": {"notes_with_values_in_HSE06_unless_they_name_another_method": ["At the other charge's structure O_F(+1) has a lower electronic state than the one whose values are given: by 1.23 eV in HSE06 (net spin 2 μB), 2.10 eV in DD-r²SCAN (net spin 2 μB), 1.56 eV in HISS (net spin 2 μB) and 1.03 eV in r²SCAN (net spin 2 μB).", "In HSE06, DD-r²SCAN, HISS and r²SCAN an atom moves by over 0.6 Å, so one straight vibration describes the change only roughly.", "In DD-r²SCAN and HISS the carrier changes its orbital on the defect between the minima. The curves keep to one orbital, so barriers beyond that change are less sure.", "In r²SCAN the relaxation energy of O_F(+1) is from a calculated point that the curves leave out, where the carrier has partly spread. The extended curve passes above it, at 3.09 eV, since the spreading lowers that point and the extension can overshoot."]}, "run_times": ["HSE06 relaxation and search for lower electronic states in our DFT code, 3 runs (120 atoms): 18 to 28 s each on one H100.", "HSE06 in our DFT code: both charges' relaxations, the points of both curves, and the searches for lower electronic states (120 atoms): 257 s on one H100.", "HSE06 relaxation of the perfect supercell, and band edges in the primitive cell, in our DFT code (120 atoms): 10 s on one H100.", "HSE06 electron–phonon couplings with the band edges in our DFT code (120 atoms): 56 s on one H100.", "DD-r²SCAN in our DFT code: both charges' relaxations, the points of both curves, and the searches for lower electronic states (120 atoms): 720 s on one H100.", "DD-r²SCAN relaxation of the perfect supercell, and band edges in the primitive cell, in our DFT code (120 atoms): 18 s on one H100.", "HISS in our DFT code: both charges' relaxations, the points of both curves, and the searches for lower electronic states (120 atoms): 366 s on one H100.", "HISS relaxation of the perfect supercell, and band edges in the primitive cell, in our DFT code (120 atoms): 21 s on one H100.", "r²SCAN in our DFT code: both charges' relaxations, the points of both curves, and the searches for lower electronic states (120 atoms): 1,097 s on 32 vCPUs (AMD EPYC 9755).", "r²SCAN relaxation of the perfect supercell, and band edges in the primitive cell, in our DFT code (120 atoms): 43 s on 32 vCPUs (Intel Xeon)."]}